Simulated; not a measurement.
{"material": "amorphous Zr₀.₈Si₀.₂O₁.₇₁N₀.₁₉ on GaN", "family": "amorphous insulators on GaN and silicon carbide", "design": {"channel": "GaN", "host": "Zr", "guest": "Si", "share": 0.2, "nitrogen": 0.1}, "what": "one periodic stack of amorphous Zr₀.₈Si₀.₂O₁.₇₁N₀.₁₉ and GaN(0001), with two interfaces", "formula": "Ga120Zr30H18N128O73Si8", "method": "Quenched from the melt with the learned potential PET-MAD, and partly relaxed in r²SCAN with the channel's inner planes held. The barriers use this stack's line-up, HSE06 edges for the channel, and dielectric-dependent PBE0 edges for the vibrating glass. The channel is two mirrored halves, whose backs are capped with hydrogen and face each other across a gap.", "check_against_measurements": {"summary": "Barriers for holes were compared with 18 photoemission values from three groups, mostly of simple oxides on GaN. A change of insulator within one group's values was 0.63 eV off, against 1.03 eV for predicting no change, but among the metal oxides alone it was hardly better than predicting no change. Barriers for electrons failed the same check (1.6 eV off, no better than no change), and oxynitrides, the interface's own dipole and the other properties are unchecked.", "properties": {"barrier for holes": {"bar": "missed, with an error in a change of 0.63 eV, where 0.5 was allowed and predicting no change gives 1.03", "least_change_taken_as_resolved": "0.65 eV"}}, "failed": {"barrier for electrons": "an error in a change of 1.63 eV, against a bar of 0.50 and 1.60 for predicting no change"}}, "caveats": ["The hybrid's gaps of these glasses can miss those of real films by about 2 eV either way. Silica's is 9.9 eV against a measured 8.9 (Afanas'ev and Stesmans, 2000), and MgO's barriers on GaN are 2.3 eV for holes and 0.1 for electrons, against a measured 1.2 and 2.8 (Supardan and colleagues, 2019)."], "caution": "Some of these results are doubtful; see the notes after them.", "against_photoemission": "This very pair wasn't compared. In the check's ZrO₂ on GaN, the insulator's conduction edge over the channel's valence edge is 0.32 eV below one group's measured value, and the barrier for holes is 0.75 eV above one group's measured value. Nitrogen moves the valence edge, and this design may miss by another amount.", "quench_ps": 13.8, "barriers_ev": {"electrons": 1.779, "holes": 0.254}, "r2scan_gap_at_one_k_point_ev": 2.083, "largest_force_left_ev_angstrom": 0.056, "structure_from_learned_potential": {"lattice_angstrom": [[9.567, 5.524, 0.0], [-9.567, 5.524, 0.0], [0.0, 0.0, 45.503]], "sites_fractional": [["Ga", 0.9996, 0.4927, 0.6162], ["Ga", 0.1661, 0.8292, 0.6173], ["Ga", 0.0072, 0.003, 0.6136], ["Ga", 0.1689, 0.3313, 0.6129], ["Ga", 0.3326, 0.6734, 0.6162], ["Ga", 0.34, 0.1697, 0.6139], ["Ga", 0.507, 0.5047, 0.6185], ["Ga", 0.6663, 0.8336, 0.6174], ["Ga", 0.5085, 0.0026, 0.6177], ["Ga", 0.6738, 0.3396, 0.6173], ["Ga", 0.8388, 0.6745, 0.6158], ["Ga", 0.8362, 0.1684, 0.6178], ["N", 0.1634, 0.6642, 0.6023], ["N", 0.3359, 0.9973, 0.6044], ["N", 0.1732, 0.1662, 0.6], ["N", 0.3373, 0.5039, 0.6041], ["N", 0.502, 0.8359, 0.6021], ["N", 0.5046, 0.3386, 0.6025], ["N", 0.6701, 0.6701, 0.6027], ["N", 0.8366, 0.0003, 0.6037], ["N", 0.6722, 0.1715, 0.6026], ["N", 0.8396, 0.5066, 0.6028], ["N", 0.0057, 0.8362, 0.6016], ["N", 0.001, 0.3293, 0.6013], ["Ga", 0.1659, 0.6662, 0.5595], ["Ga", 0.3338, 0.9989, 0.56], ["Ga", 0.1677, 0.1664, 0.5579], ["Ga", 0.3351, 0.5014, 0.5599], ["Ga", 0.5004, 0.834, 0.5595], ["Ga", 0.5012, 0.3349, 0.5595], ["Ga", 0.6669, 0.6671, 0.5597], ["Ga", 0.833, 0.0001, 0.5599], ["Ga", 0.6675, 0.1674, 0.5599], ["Ga", 0.8341, 0.5007, 0.5597], ["Ga", 0.0008, 0.833, 0.5589], ["Ga", 0.9991, 0.3324, 0.5589], ["N", 0.0, 0.5, 0.5455], ["N", 0.1667, 0.8333, 0.5455], ["N", 0.0, 0.0, 0.5455], ["N", 0.1667, 0.3333, 0.5455], ["N", 0.3333, 0.6667, 0.5455], ["N", 0.3333, 0.1667, 0.5455], ["N", 0.5, 0.5, 0.5455], ["N", 0.6667, 0.8333, 0.5455], ["N", 0.5, 0.0, 0.5455], ["N", 0.6667, 0.3333, 0.5455], ["N", 0.8333, 0.6667, 0.5455], ["N", 0.8333, 0.1667, 0.5455], ["Ga", 0.0, 0.5, 0.5025], ["Ga", 0.1667, 0.8333, 0.5025], ["Ga", 0.0, 0.0, 0.5025], ["Ga", 0.1667, 0.3333, 0.5025], ["Ga", 0.3333, 0.6667, 0.5025], ["Ga", 0.3333, 0.1667, 0.5025], ["Ga", 0.5, 0.5, 0.5025], ["Ga", 0.6667, 0.8333, 0.5025], ["Ga", 0.5, 0.0, 0.5025], ["Ga", 0.6667, 0.3333, 0.5025], ["Ga", 0.8333, 0.6667, 0.5025], ["Ga", 0.8333, 0.1667, 0.5025], ["N", 0.1667, 0.6667, 0.4884], ["N", 0.3333, 1.0, 0.4884], ["N", 0.1667, 0.1667, 0.4884], ["N", 0.3333, 0.5, 0.4884], ["N", 0.5, 0.8333, 0.4884], ["N", 0.5, 0.3333, 0.4884], ["N", 0.6667, 0.6667, 0.4884], ["N", 0.8333, 1.0, 0.4884], ["N", 0.6667, 0.1667, 0.4884], ["N", 0.8333, 0.5, 0.4884], ["N", 0.0, 0.8333, 0.4884], ["N", 1.0, 0.3333, 0.4884], ["Ga", 0.1667, 0.6667, 0.4454], ["Ga", 0.3333, 1.0, 0.4454], ["Ga", 0.1667, 0.1667, 0.4454], ["Ga", 0.3333, 0.5, 0.4454], ["Ga", 0.5, 0.8333, 0.4454], ["Ga", 0.5, 0.3333, 0.4454], ["Ga", 0.6667, 0.6667, 0.4454], ["Ga", 0.8333, 1.0, 0.4454], ["Ga", 0.6667, 0.1667, 0.4454], ["Ga", 0.8333, 0.5, 0.4454], ["Ga", 0.0, 0.8333, 0.4454], ["Ga", 1.0, 0.3333, 0.4454], ["N", 0.0, 0.5, 0.4313], ["N", 0.1667, 0.8333, 0.4313], ["N", 0.0, 0.0, 0.4313], ["N", 0.1667, 0.3333, 0.4313], ["N", 0.3333, 0.6667, 0.4313], ["N", 0.3333, 0.1667, 0.4313], ["N", 0.5, 0.5, 0.4313], ["N", 0.6667, 0.8333, 0.4313], ["N", 0.5, 0.0, 0.4313], ["N", 0.6667, 0.3333, 0.4313], ["N", 0.8333, 0.6667, 0.4313], ["N", 0.8333, 0.1667, 0.4313], ["Ga", 0.0, 0.5, 0.3883], ["Ga", 0.1667, 0.8333, 0.3883], ["Ga", 0.0, 0.0, 0.3883], ["Ga", 0.1667, 0.3333, 0.3883], ["Ga", 0.3333, 0.6667, 0.3883], ["Ga", 0.3333, 0.1667, 0.3883], ["Ga", 0.5, 0.5, 0.3883], ["Ga", 0.6667, 0.8333, 0.3883], ["Ga", 0.5, 0.0, 0.3883], ["Ga", 0.6667, 0.3333, 0.3883], ["Ga", 0.8333, 0.6667, 0.3883], ["Ga", 0.8333, 0.1667, 0.3883], ["N", 0.1667, 0.6667, 0.3742], ["N", 0.3333, 1.0, 0.3742], ["N", 0.1667, 0.1667, 0.3742], ["N", 0.3333, 0.5, 0.3742], ["N", 0.5, 0.8333, 0.3742], ["N", 0.5, 0.3333, 0.3742], ["N", 0.6667, 0.6667, 0.3742], ["N", 0.8333, 1.0, 0.3742], ["N", 0.6667, 0.1667, 0.3742], ["N", 0.8333, 0.5, 0.3742], ["N", 0.0, 0.8333, 0.3742], ["N", 1.0, 0.3333, 0.3742], ["H", 0.3333, 1.0, 0.3518], ["H", 0.1667, 0.1667, 0.3518], ["H", 0.3333, 0.5, 0.3518], ["H", 0.5, 0.8333, 0.3518], ["H", 0.6667, 0.6667, 0.3518], ["H", 0.6667, 0.1667, 0.3518], ["H", 0.8333, 0.5, 0.3518], ["H", 0.0, 0.8333, 0.3518], ["H", 1.0, 0.3333, 0.3518], ["Ga", 0.9933, 0.4946, 0.9997], ["Ga", 0.1683, 0.8318, 0.002], ["Ga", 0.0036, 0.9953, 0.9968], ["Ga", 0.1683, 0.3305, 0.9967], ["Ga", 0.3298, 0.6622, 0.9999], ["Ga", 0.3336, 0.1666, 0.003], ["Ga", 0.5007, 0.5026, 0.0022], ["Ga", 0.6662, 0.8304, 0.0015], ["Ga", 0.499, 0.9991, 0.9981], ["Ga", 0.6653, 0.3307, 0.0032], ["Ga", 0.8319, 0.6652, 0.0026], ["Ga", 0.8345, 0.1586, 0.9991], ["N", 0.1613, 0.6603, 0.0137], ["N", 0.3359, 0.0004, 0.0149], ["N", 0.1639, 0.1647, 0.0133], ["N", 0.3298, 0.4953, 0.0139], ["N", 0.4969, 0.8318, 0.0133], ["N", 0.5011, 0.3333, 0.016], ["N", 0.6663, 0.6651, 0.0157], ["N", 0.8382, 0.9967, 0.0142], ["N", 0.6691, 0.1638, 0.013], ["N", 0.8317, 0.496, 0.0156], ["N", 0.0005, 0.832, 0.0145], ["N", 0.0014, 0.3312, 0.012], ["Ga", 0.1657, 0.6654, 0.0569], ["Ga", 0.3344, 0.0002, 0.0574], ["Ga", 0.165, 0.1664, 0.0565], ["Ga", 0.332, 0.4987, 0.0568], ["Ga", 0.4994, 0.8332, 0.0565], ["Ga", 0.5003, 0.3338, 0.0582], ["Ga", 0.6665, 0.6665, 0.0579], ["Ga", 0.835, 0.9999, 0.0567], ["Ga", 0.6672, 0.1655, 0.0567], ["Ga", 0.8338, 0.4997, 0.058], ["Ga", 0.0003, 0.8345, 0.0571], ["Ga", 0.0007, 0.333, 0.056], ["N", 0.0, 0.5, 0.0711], ["N", 0.1667, 0.8333, 0.0711], ["N", 0.0, 0.0, 0.0711], ["N", 0.1667, 0.3333, 0.0711], ["N", 0.3333, 0.6667, 0.0711], ["N", 0.3333, 0.1667, 0.0711], ["N", 0.5, 0.5, 0.0711], ["N", 0.6667, 0.8333, 0.0711], ["N", 0.5, 0.0, 0.0711], ["N", 0.6667, 0.3333, 0.0711], ["N", 0.8333, 0.6667, 0.0711], ["N", 0.8333, 0.1667, 0.0711], ["Ga", 0.0, 0.5, 0.1142], ["Ga", 0.1667, 0.8333, 0.1142], ["Ga", 0.0, 0.0, 0.1142], ["Ga", 0.1667, 0.3333, 0.1142], ["Ga", 0.3333, 0.6667, 0.1142], ["Ga", 0.3333, 0.1667, 0.1142], ["Ga", 0.5, 0.5, 0.1142], ["Ga", 0.6667, 0.8333, 0.1142], ["Ga", 0.5, 0.0, 0.1142], ["Ga", 0.6667, 0.3333, 0.1142], ["Ga", 0.8333, 0.6667, 0.1142], ["Ga", 0.8333, 0.1667, 0.1142], ["N", 0.1667, 0.6667, 0.1282], ["N", 0.3333, 1.0, 0.1282], ["N", 0.1667, 0.1667, 0.1282], ["N", 0.3333, 0.5, 0.1282], ["N", 0.5, 0.8333, 0.1282], ["N", 0.5, 0.3333, 0.1282], ["N", 0.6667, 0.6667, 0.1282], ["N", 0.8333, 1.0, 0.1282], ["N", 0.6667, 0.1667, 0.1282], ["N", 0.8333, 0.5, 0.1282], ["N", 0.0, 0.8333, 0.1282], ["N", 1.0, 0.3333, 0.1282], ["Ga", 0.1667, 0.6667, 0.1712], ["Ga", 0.3333, 1.0, 0.1712], ["Ga", 0.1667, 0.1667, 0.1712], ["Ga", 0.3333, 0.5, 0.1712], ["Ga", 0.5, 0.8333, 0.1712], ["Ga", 0.5, 0.3333, 0.1712], ["Ga", 0.6667, 0.6667, 0.1712], ["Ga", 0.8333, 1.0, 0.1712], ["Ga", 0.6667, 0.1667, 0.1712], ["Ga", 0.8333, 0.5, 0.1712], ["Ga", 0.0, 0.8333, 0.1712], ["Ga", 1.0, 0.3333, 0.1712], ["N", 0.0, 0.5, 0.1853], ["N", 0.1667, 0.8333, 0.1853], ["N", 0.0, 0.0, 0.1853], ["N", 0.1667, 0.3333, 0.1853], ["N", 0.3333, 0.6667, 0.1853], ["N", 0.3333, 0.1667, 0.1853], ["N", 0.5, 0.5, 0.1853], ["N", 0.6667, 0.8333, 0.1853], ["N", 0.5, 0.0, 0.1853], ["N", 0.6667, 0.3333, 0.1853], ["N", 0.8333, 0.6667, 0.1853], ["N", 0.8333, 0.1667, 0.1853], ["Ga", 0.0, 0.5, 0.2283], ["Ga", 0.1667, 0.8333, 0.2283], ["Ga", 0.0, 0.0, 0.2283], ["Ga", 0.1667, 0.3333, 0.2283], ["Ga", 0.3333, 0.6667, 0.2283], ["Ga", 0.3333, 0.1667, 0.2283], ["Ga", 0.5, 0.5, 0.2283], ["Ga", 0.6667, 0.8333, 0.2283], ["Ga", 0.5, 0.0, 0.2283], ["Ga", 0.6667, 0.3333, 0.2283], ["Ga", 0.8333, 0.6667, 0.2283], ["Ga", 0.8333, 0.1667, 0.2283], ["N", 0.1667, 0.6667, 0.2424], ["N", 0.3333, 1.0, 0.2424], ["N", 0.1667, 0.1667, 0.2424], ["N", 0.3333, 0.5, 0.2424], ["N", 0.5, 0.8333, 0.2424], ["N", 0.5, 0.3333, 0.2424], ["N", 0.6667, 0.6667, 0.2424], ["N", 0.8333, 1.0, 0.2424], ["N", 0.6667, 0.1667, 0.2424], ["N", 0.8333, 0.5, 0.2424], ["N", 0.0, 0.8333, 0.2424], ["N", 1.0, 0.3333, 0.2424], ["H", 0.3333, 1.0, 0.2648], ["H", 0.1667, 0.1667, 0.2648], ["H", 0.3333, 0.5, 0.2648], ["H", 0.5, 0.8333, 0.2648], ["H", 0.6667, 0.6667, 0.2648], ["H", 0.6667, 0.1667, 0.2648], ["H", 0.8333, 0.5, 0.2648], ["H", 0.0, 0.8333, 0.2648], ["H", 1.0, 0.3333, 0.2648], ["N", 0.1747, 0.2061, 0.7038], ["O", 0.248, 0.7473, 0.7155], ["O", 0.8432, 0.6428, 0.9632], ["O", 0.8052, 0.6678, 0.8396], ["O", 0.5413, 0.0349, 0.6577], ["O", 0.7927, 0.2592, 0.9074], ["O", 0.7139, 0.1159, 0.822], ["O", 0.6545, 0.3663, 0.96], ["O", 0.787, 0.5076, 0.9123], ["Zr", 0.3876, 0.4491, 0.8663], ["Si", 0.2946, 0.8887, 0.8031], ["O", 0.7931, 0.3023, 0.7656], ["O", 0.0237, 0.7658, 0.9183], ["O", 0.159, 0.3137, 0.9546], ["O", 0.8152, 0.9758, 0.8573], ["Si", 0.1072, 0.8935, 0.9404], ["O", 0.062, 0.0016, 0.6554], ["Zr", 0.7422, 0.2989, 0.808], ["Zr", 0.7133, 0.5278, 0.6843], ["O", 0.4202, 0.5036, 0.7156], ["N", 0.0099, 0.8822, 0.7079], ["O", 0.9497, 0.2489, 0.8618], ["Si", 0.4982, 0.3548, 0.9503], ["Zr", 0.6868, 0.9953, 0.6856], ["Zr", 0.0195, 0.0496, 0.7337], ["O", 0.8536, 0.1381, 0.9592], ["N", 0.5741, 0.7162, 0.7903], ["O", 0.6372, 0.837, 0.6573], ["O", 0.3708, 0.1137, 0.713], ["Zr", 0.9238, 0.7428, 0.881], ["O", 0.2365, 0.5117, 0.8473], ["Zr", 0.7262, 0.1132, 0.869], ["O", 0.1062, 0.1739, 0.8192], ["O", 0.5714, 0.3674, 0.7086], ["Zr", 0.3474, 0.5936, 0.8059], ["O", 0.5313, 0.5428, 0.6591], ["O", 0.294, 0.8789, 0.7649], ["O", 0.4427, 0.6056, 0.8983], ["Zr", 0.9121, 0.7197, 0.7404], ["N", 0.2301, 0.2013, 0.7666], ["O", 0.0025, 0.6237, 0.8601], ["O", 0.3209, 0.7041, 0.6559], ["Zr", 0.523, 0.191, 0.6808], ["O", 0.3351, 0.1789, 0.6563], ["O", 0.9256, 0.4511, 0.958], ["Zr", 0.0342, 0.4555, 0.8552], ["O", 0.5047, 0.4933, 0.962], ["O", 0.101, 0.472, 0.9041], ["O", 0.5766, 0.9938, 0.7719], ["Zr", 0.4155, 0.9981, 0.9205], ["O", 0.7545, 0.3232, 0.8553], ["Si", 0.1248, 0.2429, 0.7865], ["O", 0.303, 0.6343, 0.9607], ["O", 0.4867, 0.4592, 0.7666], ["Zr", 0.4331, 0.6346, 0.6811], ["O", 0.6875, 0.8303, 0.9624], ["Zr", 0.6287, 0.5696, 0.8125], ["Zr", 0.3921, 0.2425, 0.7978], ["Zr", 0.5485, 0.6498, 0.7457], ["O", 0.4879, 0.2221, 0.7619], ["O", 0.9456, 0.8902, 0.7619], ["O", 0.1322, 0.8224, 0.8109], ["O", 0.5618, 0.4369, 0.8639], ["Zr", 0.1165, 0.6109, 0.6845], ["O", 0.3721, 0.0553, 0.8104], ["Zr", 0.6243, 0.796, 0.8778], ["O", 0.1438, 0.2654, 0.6515], ["O", 0.2379, 0.0214, 0.9202], ["O", 0.3589, 0.215, 0.9632], ["N", 0.3671, 0.79, 0.8124], ["Zr", 0.586, 0.9041, 0.8088], ["O", 0.7808, 0.7894, 0.9018], ["Zr", 0.9554, 0.6472, 0.8145], ["O", 0.7179, 0.6544, 0.7252], ["Zr", 0.9556, 0.2968, 0.9287], ["O", 0.8425, 0.1576, 0.6589], ["O", 0.9866, 0.1955, 0.7656], ["O", 0.0025, 0.4529, 0.6558], ["O", 0.068, 0.6304, 0.7598], ["O", 0.5022, 0.0241, 0.9584], ["Si", 0.0061, 0.8406, 0.6727], ["O", 0.1161, 0.7918, 0.6587], ["Si", 0.1883, 0.1625, 0.6693], ["O", 0.1926, 0.85, 0.9624], ["Si", 0.8151, 0.5041, 0.947], ["N", 0.9558, 0.4566, 0.8116], ["O", 0.5638, 0.9144, 0.8554], ["Zr", 0.0238, 0.2924, 0.6865], ["N", 0.6719, 0.3656, 0.6575], ["Zr", 0.8187, 0.9487, 0.9339], ["O", 0.9159, 0.598, 0.7012], ["O", 0.8081, 0.615, 0.7836], ["Si", 0.2353, 0.7189, 0.7501], ["Zr", 0.2893, 0.6231, 0.9191], ["O", 0.338, 0.8084, 0.9061], ["O", 0.6122, 0.1058, 0.7102], ["Zr", 0.6415, 0.3416, 0.8877], ["Zr", 0.0241, 0.1051, 0.8599], ["O", 0.005, 0.409, 0.7181], ["O", 0.1709, 0.4104, 0.7885], ["N", 0.0308, 0.9861, 0.954], ["O", 0.3233, 0.6446, 0.7602], ["O", 0.2288, 0.2617, 0.8833], ["O", 0.5524, 0.7903, 0.7113], ["O", 0.3929, 0.4149, 0.8203], ["O", 0.4701, 0.3199, 0.916], ["O", 0.6782, 0.9653, 0.9066], ["O", 0.9926, 0.1371, 0.9104], ["Zr", 0.1904, 0.1846, 0.9274], ["Zr", 0.992, 0.3993, 0.7629], ["O", 0.5326, 0.6516, 0.844], ["O", 0.6021, 0.3657, 0.8103], ["O", 0.2167, 0.4942, 0.6869], ["O", 0.8808, 0.0854, 0.7088], ["Zr", 0.4802, 0.0569, 0.7447], ["Zr", 0.3819, 0.3059, 0.731], ["O", 0.0412, 0.9365, 0.8689], ["O", 0.8541, 0.7276, 0.6567], ["O", 0.5383, 0.1256, 0.8886]]}, "structure_after_r2scan": {"lattice_angstrom": [[9.567, 5.524, 0.0], [-9.567, 5.524, 0.0], [0.0, 0.0, 45.503]], "sites_fractional": [["Ga", 0.9967, 0.4924, 0.6166], ["Ga", 0.163, 0.8287, 0.6176], ["Ga", 0.0042, 0.0022, 0.6138], ["Ga", 0.1655, 0.3306, 0.6131], ["Ga", 0.3302, 0.6735, 0.6169], ["Ga", 0.3362, 0.169, 0.6141], ["Ga", 0.5034, 0.5035, 0.6187], ["Ga", 0.6637, 0.8327, 0.6182], ["Ga", 0.5055, 0.0022, 0.6176], ["Ga", 0.6702, 0.3376, 0.6174], ["Ga", 0.8355, 0.6736, 0.6157], ["Ga", 0.8332, 0.1677, 0.6181], ["N", 0.1611, 0.6641, 0.6025], ["N", 0.3329, 0.997, 0.6042], ["N", 0.1699, 0.1657, 0.6], ["N", 0.3342, 0.5035, 0.6042], ["N", 0.5, 0.8352, 0.6023], ["N", 0.5009, 0.3375, 0.6024], ["N", 0.667, 0.6692, 0.6028], ["N", 0.8339, 0.9995, 0.6038], ["N", 0.6699, 0.1703, 0.6024], ["N", 0.8369, 0.5059, 0.6029], ["N", 0.0031, 0.8356, 0.6015], ["N", 0.9981, 0.3291, 0.6014], ["Ga", 0.1657, 0.6662, 0.5597], ["Ga", 0.3334, 0.9988, 0.5602], ["Ga", 0.1672, 0.1663, 0.558], ["Ga", 0.3347, 0.5015, 0.5602], ["Ga", 0.5003, 0.834, 0.5598], ["Ga", 0.5009, 0.3349, 0.5597], ["Ga", 0.6664, 0.6672, 0.5599], ["Ga", 0.8325, 1.0, 0.5602], ["Ga", 0.6673, 0.1674, 0.56], ["Ga", 0.8339, 0.5008, 0.5599], ["Ga", 0.0006, 0.8331, 0.559], ["Ga", 0.9987, 0.3324, 0.5591], ["N", 0.0, 0.5, 0.5455], ["N", 0.1667, 0.8333, 0.5455], ["N", 0.0, 0.0, 0.5455], ["N", 0.1667, 0.3333, 0.5455], ["N", 0.3333, 0.6667, 0.5455], ["N", 0.3333, 0.1667, 0.5455], ["N", 0.5, 0.5, 0.5455], ["N", 0.6667, 0.8333, 0.5455], ["N", 0.5, 0.0, 0.5455], ["N", 0.6667, 0.3333, 0.5455], ["N", 0.8333, 0.6667, 0.5455], ["N", 0.8333, 0.1667, 0.5455], ["Ga", 0.0, 0.5, 0.5025], ["Ga", 0.1667, 0.8333, 0.5025], ["Ga", 0.0, 0.0, 0.5025], ["Ga", 0.1667, 0.3333, 0.5025], ["Ga", 0.3333, 0.6667, 0.5025], ["Ga", 0.3333, 0.1667, 0.5025], ["Ga", 0.5, 0.5, 0.5025], ["Ga", 0.6667, 0.8333, 0.5025], ["Ga", 0.5, 0.0, 0.5025], ["Ga", 0.6667, 0.3333, 0.5025], ["Ga", 0.8333, 0.6667, 0.5025], ["Ga", 0.8333, 0.1667, 0.5025], ["N", 0.1667, 0.6667, 0.4884], ["N", 0.3333, 1.0, 0.4884], ["N", 0.1667, 0.1667, 0.4884], ["N", 0.3333, 0.5, 0.4884], ["N", 0.5, 0.8333, 0.4884], ["N", 0.5, 0.3333, 0.4884], ["N", 0.6667, 0.6667, 0.4884], ["N", 0.8333, 1.0, 0.4884], ["N", 0.6667, 0.1667, 0.4884], ["N", 0.8333, 0.5, 0.4884], ["N", 0.0, 0.8333, 0.4884], ["N", 1.0, 0.3333, 0.4884], ["Ga", 0.1667, 0.6667, 0.4454], ["Ga", 0.3333, 1.0, 0.4454], ["Ga", 0.1667, 0.1667, 0.4454], ["Ga", 0.3333, 0.5, 0.4454], ["Ga", 0.5, 0.8333, 0.4454], ["Ga", 0.5, 0.3333, 0.4454], ["Ga", 0.6667, 0.6667, 0.4454], ["Ga", 0.8333, 1.0, 0.4454], ["Ga", 0.6667, 0.1667, 0.4454], ["Ga", 0.8333, 0.5, 0.4454], ["Ga", 0.0, 0.8333, 0.4454], ["Ga", 1.0, 0.3333, 0.4454], ["N", 0.0, 0.5, 0.4313], ["N", 0.1667, 0.8333, 0.4313], ["N", 0.0, 0.0, 0.4313], ["N", 0.1667, 0.3333, 0.4313], ["N", 0.3333, 0.6667, 0.4313], ["N", 0.3333, 0.1667, 0.4313], ["N", 0.5, 0.5, 0.4313], ["N", 0.6667, 0.8333, 0.4313], ["N", 0.5, 0.0, 0.4313], ["N", 0.6667, 0.3333, 0.4313], ["N", 0.8333, 0.6667, 0.4313], ["N", 0.8333, 0.1667, 0.4313], ["Ga", 0.0, 0.5, 0.3883], ["Ga", 0.1667, 0.8333, 0.3883], ["Ga", 0.0, 0.0, 0.3883], ["Ga", 0.1667, 0.3333, 0.3883], ["Ga", 0.3333, 0.6667, 0.3883], ["Ga", 0.3333, 0.1667, 0.3883], ["Ga", 0.5, 0.5, 0.3883], ["Ga", 0.6667, 0.8333, 0.3883], ["Ga", 0.5, 0.0, 0.3883], ["Ga", 0.6667, 0.3333, 0.3883], ["Ga", 0.8333, 0.6667, 0.3883], ["Ga", 0.8333, 0.1667, 0.3883], ["N", 0.1667, 0.6667, 0.3742], ["N", 0.3333, 1.0, 0.3742], ["N", 0.1667, 0.1667, 0.3742], ["N", 0.3333, 0.5, 0.3742], ["N", 0.5, 0.8333, 0.3742], ["N", 0.5, 0.3333, 0.3742], ["N", 0.6667, 0.6667, 0.3742], ["N", 0.8333, 1.0, 0.3742], ["N", 0.6667, 0.1667, 0.3742], ["N", 0.8333, 0.5, 0.3742], ["N", 0.0, 0.8333, 0.3742], ["N", 1.0, 0.3333, 0.3742], ["H", 0.3333, 1.0, 0.3518], ["H", 0.1667, 0.1667, 0.3518], ["H", 0.3333, 0.5, 0.3518], ["H", 0.5, 0.8333, 0.3518], ["H", 0.6667, 0.6667, 0.3518], ["H", 0.6667, 0.1667, 0.3518], ["H", 0.8333, 0.5, 0.3518], ["H", 0.0, 0.8333, 0.3518], ["H", 1.0, 0.3333, 0.3518], ["Ga", 0.9945, 0.4972, 0.9997], ["Ga", 0.167, 0.8328, 0.0021], ["Ga", 0.0025, 0.996, 0.9968], ["Ga", 0.1671, 0.3323, 0.9971], ["Ga", 0.3298, 0.6644, 0.999], ["Ga", 0.3322, 0.1673, 0.0034], ["Ga", 0.5009, 0.5027, 1.0], ["Ga", 0.6655, 0.8324, 0.0011], ["Ga", 0.4984, 0.0025, 0.9971], ["Ga", 0.6672, 0.3326, 0.0042], ["Ga", 0.8326, 0.6668, 0.0026], ["Ga", 0.8344, 0.1608, 0.9989], ["N", 0.162, 0.6619, 0.0139], ["N", 0.3353, 0.0016, 0.0148], ["N", 0.1628, 0.1658, 0.0136], ["N", 0.3318, 0.4977, 0.0131], ["N", 0.4963, 0.8344, 0.0127], ["N", 0.5014, 0.3352, 0.0157], ["N", 0.6649, 0.6655, 0.0149], ["N", 0.8375, 0.9982, 0.0139], ["N", 0.6688, 0.1646, 0.0132], ["N", 0.8334, 0.4985, 0.0159], ["N", 0.9999, 0.8336, 0.0148], ["N", 0.0007, 0.3331, 0.0123], ["Ga", 0.1659, 0.6655, 0.0569], ["Ga", 0.3345, 0.0003, 0.0573], ["Ga", 0.1646, 0.1663, 0.0565], ["Ga", 0.3326, 0.4991, 0.0563], ["Ga", 0.4991, 0.8338, 0.0561], ["Ga", 0.5001, 0.3343, 0.058], ["Ga", 0.666, 0.6664, 0.0574], ["Ga", 0.835, 0.9999, 0.0565], ["Ga", 0.6669, 0.165, 0.0567], ["Ga", 0.8343, 0.5003, 0.0581], ["Ga", 0.0002, 0.8347, 0.0572], ["Ga", 0.0005, 0.3333, 0.056], ["N", 0.0, 0.5, 0.0711], ["N", 0.1667, 0.8333, 0.0711], ["N", 0.0, 0.0, 0.0711], ["N", 0.1667, 0.3333, 0.0711], ["N", 0.3333, 0.6667, 0.0711], ["N", 0.3333, 0.1667, 0.0711], ["N", 0.5, 0.5, 0.0711], ["N", 0.6667, 0.8333, 0.0711], ["N", 0.5, 0.0, 0.0711], ["N", 0.6667, 0.3333, 0.0711], ["N", 0.8333, 0.6667, 0.0711], ["N", 0.8333, 0.1667, 0.0711], ["Ga", 0.0, 0.5, 0.1142], ["Ga", 0.1667, 0.8333, 0.1142], ["Ga", 0.0, 0.0, 0.1142], ["Ga", 0.1667, 0.3333, 0.1142], ["Ga", 0.3333, 0.6667, 0.1142], ["Ga", 0.3333, 0.1667, 0.1142], ["Ga", 0.5, 0.5, 0.1142], ["Ga", 0.6667, 0.8333, 0.1142], ["Ga", 0.5, 0.0, 0.1142], ["Ga", 0.6667, 0.3333, 0.1142], ["Ga", 0.8333, 0.6667, 0.1142], ["Ga", 0.8333, 0.1667, 0.1142], ["N", 0.1667, 0.6667, 0.1282], ["N", 0.3333, 1.0, 0.1282], ["N", 0.1667, 0.1667, 0.1282], ["N", 0.3333, 0.5, 0.1282], ["N", 0.5, 0.8333, 0.1282], ["N", 0.5, 0.3333, 0.1282], ["N", 0.6667, 0.6667, 0.1282], ["N", 0.8333, 1.0, 0.1282], ["N", 0.6667, 0.1667, 0.1282], ["N", 0.8333, 0.5, 0.1282], ["N", 0.0, 0.8333, 0.1282], ["N", 1.0, 0.3333, 0.1282], ["Ga", 0.1667, 0.6667, 0.1712], ["Ga", 0.3333, 1.0, 0.1712], ["Ga", 0.1667, 0.1667, 0.1712], ["Ga", 0.3333, 0.5, 0.1712], ["Ga", 0.5, 0.8333, 0.1712], ["Ga", 0.5, 0.3333, 0.1712], ["Ga", 0.6667, 0.6667, 0.1712], ["Ga", 0.8333, 1.0, 0.1712], ["Ga", 0.6667, 0.1667, 0.1712], ["Ga", 0.8333, 0.5, 0.1712], ["Ga", 0.0, 0.8333, 0.1712], ["Ga", 1.0, 0.3333, 0.1712], ["N", 0.0, 0.5, 0.1853], ["N", 0.1667, 0.8333, 0.1853], ["N", 0.0, 0.0, 0.1853], ["N", 0.1667, 0.3333, 0.1853], ["N", 0.3333, 0.6667, 0.1853], ["N", 0.3333, 0.1667, 0.1853], ["N", 0.5, 0.5, 0.1853], ["N", 0.6667, 0.8333, 0.1853], ["N", 0.5, 0.0, 0.1853], ["N", 0.6667, 0.3333, 0.1853], ["N", 0.8333, 0.6667, 0.1853], ["N", 0.8333, 0.1667, 0.1853], ["Ga", 0.0, 0.5, 0.2283], ["Ga", 0.1667, 0.8333, 0.2283], ["Ga", 0.0, 0.0, 0.2283], ["Ga", 0.1667, 0.3333, 0.2283], ["Ga", 0.3333, 0.6667, 0.2283], ["Ga", 0.3333, 0.1667, 0.2283], ["Ga", 0.5, 0.5, 0.2283], ["Ga", 0.6667, 0.8333, 0.2283], ["Ga", 0.5, 0.0, 0.2283], ["Ga", 0.6667, 0.3333, 0.2283], ["Ga", 0.8333, 0.6667, 0.2283], ["Ga", 0.8333, 0.1667, 0.2283], ["N", 0.1667, 0.6667, 0.2424], ["N", 0.3333, 1.0, 0.2424], ["N", 0.1667, 0.1667, 0.2424], ["N", 0.3333, 0.5, 0.2424], ["N", 0.5, 0.8333, 0.2424], ["N", 0.5, 0.3333, 0.2424], ["N", 0.6667, 0.6667, 0.2424], ["N", 0.8333, 1.0, 0.2424], ["N", 0.6667, 0.1667, 0.2424], ["N", 0.8333, 0.5, 0.2424], ["N", 0.0, 0.8333, 0.2424], ["N", 1.0, 0.3333, 0.2424], ["H", 0.3333, 1.0, 0.2648], ["H", 0.1667, 0.1667, 0.2648], ["H", 0.3333, 0.5, 0.2648], ["H", 0.5, 0.8333, 0.2648], ["H", 0.6667, 0.6667, 0.2648], ["H", 0.6667, 0.1667, 0.2648], ["H", 0.8333, 0.5, 0.2648], ["H", 0.0, 0.8333, 0.2648], ["H", 1.0, 0.3333, 0.2648], ["N", 0.1684, 0.2088, 0.7035], ["O", 0.2287, 0.75, 0.7173], ["O", 0.842, 0.6455, 0.9633], ["O", 0.793, 0.6655, 0.84], ["O", 0.5342, 0.0339, 0.6574], ["O", 0.7941, 0.2668, 0.9065], ["O", 0.7034, 0.1197, 0.8214], ["O", 0.6607, 0.3679, 0.9621], ["O", 0.7823, 0.508, 0.9128], ["Zr", 0.3747, 0.4593, 0.8663], ["Si", 0.2826, 0.8947, 0.8048], ["O", 0.7961, 0.3074, 0.7656], ["O", 0.02, 0.7676, 0.9174], ["O", 0.1521, 0.3139, 0.9556], ["O", 0.8147, 0.9829, 0.8572], ["Si", 0.1029, 0.8935, 0.9401], ["O", 0.0555, 0.9998, 0.6552], ["Zr", 0.7366, 0.303, 0.8067], ["Zr", 0.7082, 0.5238, 0.684], ["O", 0.4093, 0.5009, 0.7168], ["N", 0.0012, 0.8834, 0.7076], ["O", 0.9513, 0.2547, 0.8612], ["Si", 0.5016, 0.3426, 0.9508], ["Zr", 0.6823, 0.9977, 0.6859], ["Zr", 0.0127, 0.0534, 0.7337], ["O", 0.8505, 0.144, 0.9589], ["N", 0.5395, 0.7049, 0.7894], ["O", 0.6337, 0.8378, 0.6579], ["O", 0.3603, 0.111, 0.713], ["Zr", 0.9175, 0.7489, 0.8806], ["O", 0.2255, 0.517, 0.8468], ["Zr", 0.727, 0.1178, 0.8679], ["O", 0.1035, 0.1641, 0.8194], ["O", 0.5621, 0.3634, 0.7081], ["Zr", 0.322, 0.592, 0.8055], ["O", 0.5233, 0.5409, 0.6591], ["O", 0.2779, 0.8848, 0.7662], ["O", 0.4273, 0.6208, 0.8978], ["Zr", 0.9009, 0.7249, 0.7398], ["N", 0.2202, 0.1955, 0.7661], ["O", 0.9948, 0.6314, 0.8587], ["O", 0.3178, 0.7052, 0.6564], ["Zr", 0.5126, 0.1867, 0.681], ["O", 0.3269, 0.1771, 0.6561], ["O", 0.9293, 0.4579, 0.9578], ["Zr", 0.0185, 0.4602, 0.8549], ["O", 0.5057, 0.4846, 0.9593], ["O", 0.0949, 0.4838, 0.9037], ["O", 0.5653, 0.9944, 0.7719], ["Zr", 0.4271, 0.033, 0.9188], ["O", 0.7736, 0.3426, 0.8537], ["Si", 0.1131, 0.2305, 0.787], ["O", 0.2979, 0.6378, 0.9599], ["O", 0.4797, 0.451, 0.7667], ["Zr", 0.4276, 0.6332, 0.6819], ["O", 0.6815, 0.8343, 0.9619], ["Zr", 0.6149, 0.5719, 0.8133], ["Zr", 0.3858, 0.2475, 0.7981], ["Zr", 0.5483, 0.6408, 0.7456], ["O", 0.4807, 0.2189, 0.7626], ["O", 0.929, 0.8932, 0.7612], ["O", 0.1197, 0.828, 0.8121], ["O", 0.543, 0.4358, 0.8678], ["Zr", 0.1108, 0.6124, 0.6849], ["O", 0.3622, 0.0608, 0.8119], ["Zr", 0.6142, 0.7991, 0.8789], ["O", 0.1346, 0.2633, 0.6514], ["O", 0.2322, 0.0247, 0.9206], ["O", 0.3534, 0.2146, 0.9637], ["N", 0.3567, 0.7963, 0.8129], ["Zr", 0.5707, 0.9016, 0.8088], ["O", 0.7748, 0.7945, 0.9017], ["Zr", 0.9417, 0.6527, 0.8128], ["O", 0.7077, 0.6469, 0.7227], ["Zr", 0.955, 0.3055, 0.9285], ["O", 0.8352, 0.1579, 0.6589], ["O", 0.9771, 0.1908, 0.7659], ["O", 0.9968, 0.4532, 0.6561], ["O", 0.029, 0.6531, 0.7597], ["O", 0.5006, 0.0398, 0.9579], ["Si", 0.9985, 0.838, 0.6728], ["O", 0.11, 0.7909, 0.6587], ["Si", 0.1799, 0.1612, 0.6693], ["O", 0.1805, 0.8441, 0.9627], ["Si", 0.8145, 0.5065, 0.9473], ["N", 0.9562, 0.4685, 0.8095], ["O", 0.5615, 0.9162, 0.855], ["Zr", 0.0186, 0.2967, 0.687], ["N", 0.6623, 0.3602, 0.6572], ["Zr", 0.8141, 0.9545, 0.9338], ["O", 0.9103, 0.5999, 0.6996], ["O", 0.7849, 0.6248, 0.7837], ["Si", 0.196, 0.7256, 0.7516], ["Zr", 0.2788, 0.6463, 0.9186], ["O", 0.3406, 0.8376, 0.9069], ["O", 0.5992, 0.0996, 0.7102], ["Zr", 0.647, 0.3505, 0.8851], ["Zr", 0.0203, 0.1089, 0.8605], ["O", 0.0045, 0.417, 0.7186], ["O", 0.1594, 0.3954, 0.7904], ["N", 0.0247, 0.9856, 0.954], ["O", 0.235, 0.6143, 0.7649], ["O", 0.2322, 0.2732, 0.8862], ["O", 0.5417, 0.7834, 0.7128], ["O", 0.386, 0.4208, 0.8208], ["O", 0.4881, 0.2817, 0.9183], ["O", 0.6775, 0.9747, 0.9064], ["O", 0.9885, 0.1417, 0.9105], ["Zr", 0.1804, 0.1843, 0.9287], ["Zr", 0.9984, 0.4059, 0.7644], ["O", 0.5344, 0.6579, 0.8451], ["O", 0.5948, 0.3678, 0.8122], ["O", 0.2116, 0.4952, 0.687], ["O", 0.8747, 0.0893, 0.7088], ["Zr", 0.4663, 0.0522, 0.745], ["Zr", 0.3727, 0.3012, 0.7312], ["O", 0.0392, 0.9422, 0.8698], ["O", 0.8473, 0.7262, 0.6563], ["O", 0.5477, 0.1344, 0.8829]]}, "definitions": "The barrier for holes is the channel's valence edge less the insulator's, and that for electrons is the insulator's conduction edge less the channel's. By our own rule, the glass's valence edge passes over one filled level for every 20 anions, which in oxides usually puts it 0.2 to 0.7 eV under the highest, and with nitrogen can put it further. Its conduction edge passes over up to as many empty levels that are spread over fewer than ten atoms.", "notes_on_the_results": {"known_limit": "Against 12 measured cases on GaN and SiC, ten of this method's conduction edges were within about 0.8 eV, as often high as low. MgO's was about 3 eV too low, and that of an oxide of Al and Ti 1.5 eV too high. So a change in the barrier for electrons between insulators was no better than predicting none. "}, "run_times": ["r²SCAN and HSE06 on the channel's crystal (4 atoms): 11 s on 16 vCPUs (Intel Xeon).", "melt, quench and vibrations of the glass with PET-MAD, 6 runs (102 atoms): 1,343 to 1,429 s each on 4 vCPUs (AMD EPYC).", "r²SCAN relaxation of the glass in the DFT code, 6 runs (102 atoms): 193 to 798 s each on 16 vCPUs (AMD EPYC, Intel Xeon).", "levels of the glass in the DFT code, once with HSE06 and twice with dielectric-dependent PBE0, 6 runs (102 atoms): 221 to 523 s each on 16 vCPUs (AMD EPYC, Intel Xeon).", "melt and quench of the insulator on the channel with PET-MAD, 10 runs (287 atoms): 958 to 1,944 s each on 16 vCPUs (AMD EPYC).", "r²SCAN relaxation of the stack in the DFT code, 10 runs (377 atoms): 375 to 683 s each on 16 vCPUs (AMD EPYC)."]}